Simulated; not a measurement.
{"formula": "Ti2NiPtSn2", "space_group": "Pm", "property": "relaxed structure and formation energy", "method": {"name": "r²SCAN", "program": "dft", "known_error": "On alloys and other crystals with few anions or none in our tests, it missed measured formation enthalpies by 0.05 eV per atom and volumes by 1.5% on average. Its competing phases and elements may have used any of our builds. Put on one zero, their energies agreed within 0.13 meV per atom in nine of ten, but about one magnetic run in fifty ended in another state."}, "notes": ["A learned potential took the relaxation's first steps, and DFT finished it. No distortion of lower symmetry was looked for, except any that an order of spins or orbitals brings, so the crystal may be unstable against one.", "The values with spin–orbit coupling rest on a further run, with no atom moved. All the others leave it out.", "The hull is built from a list of measured and predicted phases of these elements, in the same method. Most of those were relaxed by a learned potential and then loosely by DFT, which in a few left the potential's cell as it was.", "In our tests the cohesive energies of 22 transition metals missed by 0.4 eV per atom on average, and a compound carries its elements' errors in proportion.", "A label such as Ti1 counts that element's sites, in the structure's order.", "Our list of phases has no other structure of this formula, so none was compared.", "In an intermetallic compound, boride, carbide or silicide of a transition metal, the gap in r²SCAN can be too wide as well as too narrow."], "caution": "Some of these results are doubtful; see the notes after them.", "structure": {"cell": {"a": 7.426, "b": 4.276, "c": 14.199, "beta": 99.83}, "sites": [["Ti", "1a", 0, 0, 0], ["Ti", "1a", 0.2443, 0, 0.7514], ["Ti", "1a", 0.4924, 0, 0.502], ["Ti", "1a", 0.7455, 0, 0.2429], ["Ti", "1b", 0.0009, 0.5, 0.5023], ["Ti", "1b", 0.2437, 0.5, 0.2429], ["Ti", "1b", 0.4983, 0.5, 0.0023], ["Ti", "1b", 0.7536, 0.5, 0.7538], ["Ni", "1a", 0.1845, 0, 0.5647], ["Ni", "1a", 0.6855, 0, 0.0619], ["Ni", "1a", 0.9387, 0, 0.8153], ["Ni", "1b", 0.1849, 0.5, 0.0607], ["Pt", "1a", 0.431, 0, 0.3083], ["Pt", "1b", 0.4354, 0.5, 0.8145], ["Pt", "1b", 0.6852, 0.5, 0.5655], ["Pt", "1b", 0.9346, 0.5, 0.3087], ["Sn", "1a", 0.1232, 0, 0.3817], ["Sn", "1a", 0.3694, 0, 0.1159], ["Sn", "1a", 0.6367, 0, 0.88], ["Sn", "1a", 0.8852, 0, 0.6315], ["Sn", "1b", 0.1141, 0.5, 0.878], ["Sn", "1b", 0.36, 0.5, 0.6233], ["Sn", "1b", 0.622, 0.5, 0.3751], ["Sn", "1b", 0.8705, 0.5, 0.1159]], "relaxed_in": "r²SCAN", "before_relaxation": {"source": "a calculated one from the Open Quantum Materials Database", "space_group": "Pm", "cell": {"a": 7.465, "b": 4.297, "c": 14.274, "beta": 99.83}, "sites": [["Ti", "1a", 0, 0, 0], ["Ti", "1a", 0.2448, 0, 0.7513], ["Ti", "1a", 0.4937, 0, 0.5018], ["Ti", "1a", 0.7462, 0, 0.2428], ["Ti", "1b", 0.0012, 0.5, 0.5019], ["Ti", "1b", 0.2444, 0.5, 0.2428], ["Ti", "1b", 0.4979, 0.5, 0.0019], ["Ti", "1b", 0.7532, 0.5, 0.7534], ["Ni", "1a", 0.1853, 0, 0.5644], ["Ni", "1a", 0.6855, 0, 0.0619], ["Ni", "1a", 0.9384, 0, 0.8148], ["Ni", "1b", 0.1849, 0.5, 0.0607], ["Pt", "1a", 0.4318, 0, 0.3079], ["Pt", "1b", 0.4351, 0.5, 0.8142], ["Pt", "1b", 0.6859, 0.5, 0.5653], ["Pt", "1b", 0.9355, 0.5, 0.3084], ["Sn", "1a", 0.1243, 0, 0.3815], ["Sn", "1a", 0.3696, 0, 0.1158], ["Sn", "1a", 0.6367, 0, 0.8799], ["Sn", "1a", 0.8861, 0, 0.6312], ["Sn", "1b", 0.1136, 0.5, 0.8778], ["Sn", "1b", 0.3605, 0.5, 0.623], ["Sn", "1b", 0.6229, 0.5, 0.3749], ["Sn", "1b", 0.8704, 0.5, 0.1157]]}}, "values": {"formation_energy_eV_per_atom": -0.742, "energy_above_hull_meV_per_atom": 16, "cohesive_energy_eV_per_atom": 5.11, "band_gap_eV": 0.47, "gap_is_direct": false, "least_direct_gap_eV": 0.61, "density_g_per_cm3": 8.78, "volume_Å3_per_atom": 18.51, "magnetic_order": "none", "formation_energy_with_spin_orbit_eV_per_atom": -0.74, "band_gap_with_spin_orbit_eV": 0.39, "least_direct_gap_with_spin_orbit_eV": 0.52, "dimensions_of_bonding": 3, "is_polar": true, "nearest_neighbours_Å": {"Ti–Ni": 2.53, "Ni–Sn": 2.55, "Ti–Pt": 2.62, "Pt–Sn": 2.65}, "neighbours": {"Ti1": "4 Ni (1 at 2.58, 2 at 2.61 and 1 at 2.63 Å) and 6 Sn (1 at 2.94, 1 at 2.95 and 4 at 2.96 Å)", "Ti2, Ti5 and Ti8": "2 Ni at 2.58 to 2.61 Å, 2 Pt at 2.63 to 2.71 Å and 6 Sn at 2.91 to 3.18 Å", "Ti3, Ti4 and Ti6": "1 Ni at 2.53 to 2.59 Å, 3 Pt at 2.62 to 2.71 Å and 6 Sn at 2.97 to 3.17 Å", "Ti7": "3 Ni (1 at 2.60 and 2 at 2.61 Å), 1 Pt at 2.63 Å and 6 Sn at 2.94 to 3.09 Å", "Ni1, Ni2, Ni3 and Ni4": "4 Sn at 2.55 to 2.59 Å and 4 Ti at 2.53 to 2.63 Å", "Pt1, Pt2, Pt3 and Pt4": "4 Ti at 2.62 to 2.71 Å and 4 Sn at 2.65 to 2.70 Å", "Sn1": "1 Ni at 2.56 Å, 3 Pt at 2.67 Å and 6 Ti (1 at 2.97, 2 at 2.98 and 3 at 3.14 Å)", "Sn2, Sn5 and Sn8": "3 Ni at 2.56 to 2.59 Å, 1 Pt at 2.69 to 2.70 Å and 6 Ti at 2.94 to 3.09 Å", "Sn3, Sn4 and Sn6": "2 Ni at 2.55 to 2.57 Å, 2 Pt at 2.68 Å and 6 Ti at 2.91 to 3.18 Å", "Sn7": "4 Pt (3 at 2.65 and 1 at 2.66 Å) and 6 Ti at 3.06 to 3.10 Å"}, "lowest_mixture_of_other_formulas": [{"formula": "TiNiSn", "space_group": "F-43m", "share_of_atoms": 0.5, "formation_energy_eV_per_atom": -0.581, "structure_is_from": "the Materials Project"}, {"formula": "TiPtSn", "space_group": "F-43m", "share_of_atoms": 0.5, "formation_energy_eV_per_atom": -0.935, "structure_is_from": "the Materials Project"}], "energy_above_that_mixture_meV_per_atom": 16}, "notes_on_the_results": {"notes": ["With a gap as narrow as this crystal's, r²SCAN can put the wrong valley lowest, as it does in Ge.", "The formation energy is relative to ω-Ti (lower in r²SCAN than its usual form), ferromagnetic fcc Ni, fcc Pt and grey Sn.", "No moments survive from a start with parallel spins.", "The band gap is indirect, from Γ to the zone-boundary point k = (0.5, 0.5, −0.5). The least direct gap lies at Γ. Here k is in the reciprocal axes of the conventional cell."]}, "run_times": {"relaxation_and_ground_state": ["The learned potential PET-OMat, first guess at the structure, which DFT may not use (24 atoms): 9 s on 4 vCPUs (AMD EPYC).", "r²SCAN single point, 3 runs (24 atoms): from 21 s (24 k-points, spin-polarised) to 40 s (96 k-points) on 16 vCPUs (AMD EPYC), summing to 91 s.", "r²SCAN single point (24 atoms, 30 k-points): 31 s on 4 vCPUs (AMD EPYC).", "r²SCAN relaxation (24 atoms, 40 k-points, 4 steps): 24 s on 16 vCPUs (AMD EPYC).", "r²SCAN single point with band energies, 3 runs (24 atoms, 60 k-points): from 22 s (bands at 22 k-points) to 64 s (bands at 113 k-points) on 16 vCPUs (AMD EPYC), summing to 1.8 min.", "r²SCAN+SOC single point with band energies (24 atoms, 30 k-points, bands at 11 k-points): 65 s on 16 vCPUs (AMD EPYC).", "Together these used 80 vCPU-minutes."]}}